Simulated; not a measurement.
{"formula": "Al0.75Hf0.25B2", "space_group": "P6/mmm", "property": "random alloy", "of": {"alloy": "Al1-xHfxB2", "x": 0.25}, "method": {"name": "r²SCAN on a special quasirandom cell of 60 atoms, at 0 K and without the entropy of mixing", "program": "The DFT code, and icet 4.0 for the arrangement", "known_error": "We have no test on such alloys, and in our tests on eight alloys of two metals, the mixing energy missed the measured or fitted one by 17 meV per atom on average, and by 48 in Cu–Au."}, "notes": ["Neither end member was found to have moments, and the cell was calculated without spin.", "The distances are means over each shared site's 12 nearest atoms.", "The formation energy is relative to fcc Al, hcp Hf and α-rhombohedral B."], "structure": {"cell": {"a": 3.015, "c": 3.398}, "sites": [[{"Al": 0.75, "Hf": 0.25}, "1a", 0, 0, 0], ["B", "2d", "1/3", "2/3", 0.5]], "relaxed_in": "r²SCAN", "starting_structure": "one between the relaxed AlB2 and HfB2, both begun in the structure of AlB2, which is a calculated one from the Materials Project"}, "values": {"mixing_energy_meV_per_atom": 69.5, "interaction_parameter_eV_per_shared_site": 1.112, "formation_energy_eV_per_atom": -0.231, "density_g_per_cm3": 5.37, "volume_Å3_per_atom": 8.92, "volume_above_vegards_law_percent": 1.3, "mean_nearest_neighbour_distances_Å": {"Al–B": 2.42, "Hf–B": 2.47}}, "ground_state": {"method": "r²SCAN", "program": "dft", "energy_above_hull_meV_per_atom": 83}, "notes_on_the_results": {"notes": ["Among measured and predicted phases the hull is of Al23B50 (P-1), HfB2 (P6/mmm) and Al, and lies 13 meV per atom below the end members in this structure, from which the mixing energy is taken.", "The mixing energy takes the end members on the cell's own k-points, and would be 69.4 meV per atom with them on their usual meshes. In our tests on small cells of metals, the k-points left errors of up to 4 meV per atom in the mixing energy.", "The structure is the supercell's average, in AlB2's symmetry, and the atoms lie up to 0.13 Å from its sites. A learned potential took the relaxation's first steps, and DFT finished it."]}, "run_times": {"this_property": ["r²SCAN single point, 3 runs (3 atoms): from 3 s (1,584 k-points, spin-polarised, light settings) to 5 s (448 k-points, spin-polarised) on 4 vCPUs (Intel Xeon), summing to 12 s.", "r²SCAN relaxation, 2 runs (3 atoms): 5 s (1,764 k-points, 5 steps) and 16 s (9,680 k-points, 7 steps) on 4 vCPUs.", "r²SCAN single point with band energies (3 atoms, 2,028 k-points, bands at 580 k-points): 11 s on 4 vCPUs (AMD EPYC 7R43).", "The learned potential PET-MAD, first guess at the structure, which DFT may not use (3 atoms): 10 s on 4 vCPUs (Intel Xeon).", "r²SCAN single point, 7 runs (3 atoms): from 2 s (1,210 k-points, light settings) to 39 s (3,600 k-points) on 4 vCPUs (AMD EPYC), summing to 84 s.", "r²SCAN single point (60 atoms, 180 k-points): 96 s on 16 vCPUs (AMD EPYC).", "r²SCAN relaxation, 4 runs (3 atoms): from 5 s (1,584 k-points, 6 steps) to 8 s (8,379 k-points, 5 steps) on 4 vCPUs (AMD EPYC), summing to 24 s.", "r²SCAN relaxation (60 atoms, 80 k-points, 5 steps): 78 s on 16 vCPUs (AMD EPYC).", "r²SCAN single point with band energies (3 atoms, 1,617 k-points, bands at 500 k-points): 9 s on 4 vCPUs (AMD EPYC).", "The learned potential PET-MAD, relaxations of the shaken end members, with the choice of their supercell (60 atoms): 34 s on 4 vCPUs (Intel Xeon).", "icet and the learned potential PET-MAD, search for a special quasirandom structure, and its relaxation to start DFT from (60 atoms): 43 s on 4 vCPUs (AMD EPYC).", "Together these used 63 vCPU-minutes.", "Its runs, timed or not, include those on its pure end members."]}}